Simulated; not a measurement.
{"formula": "RbY2AgS4", "space_group": "Cmcm", "property": "spin–orbit splittings at the band edges", "method": {"name": "r²SCAN with spin–orbit coupling", "program": "dft", "known_error": "In our tests on 11 semiconductors with no atom heavier than tellurium, r²SCAN's split-off energies were typically 5% under the measured ones (in Carrier and Wei, arXiv:cond-mat/0403409), while its gaps are usually too narrow, and its spin splittings have had only one test against measurement (Sakano et al., arXiv:1205.3005)."}, "notes": ["The bands, and so the gap, were made self-consistent with spin–orbit coupling, with no atom moved.", "The crystal has an inversion, which with time reversal keeps every level twofold, so no band's spins are split.", "Coordinates of k are in the reciprocal axes of the conventional cell.", "The remaining notes are on the crystal's structure and ground state.", "r²SCAN+rVV10 puts Cu's and Ag's filled d levels too high, so such a compound's gap is typically 0.6 to 1.1 eV too narrow, and can close."], "structure": {"cell": {"a": 4.05, "b": 13.579, "c": 14.124}, "sites": [["Rb", "4c", 0, 0.1157, 0.25], ["Ag", "4c", 0, 0.8346, 0.25], ["Y", "8f", 0, 0.3679, 0.0644], ["S", "4a", 0, 0, 0], ["S", "4c", 0, 0.4392, 0.25], ["S", "8f", 0, 0.2625, 0.6007]], "relaxed_in": "r²SCAN+rVV10", "starting_structure": "a calculated one, made by putting other elements into a structure from the Materials Project or the Crystallography Open Database and relaxing it with the learned potential PET-OMat"}, "values": {"r²SCAN_gap_without_the_coupling_eV": 1.68, "r²SCAN_gap_with_the_coupling_eV": 1.68, "valence_top_at": "Γ", "conduction_bottom_at": "zone-boundary point k = (0, 1, 0)", "valence_spin_splitting_meV": 0, "valence_spin_splitting_coefficient_α_eV_Å": 0, "conduction_spin_splitting_meV": 0, "conduction_spin_splitting_coefficient_α_eV_Å": 0}, "ground_state": {"method": "r²SCAN+rVV10", "program": "dft", "energy_above_hull_meV_per_atom": 22, "magnetic_order": "none"}, "notes_on_the_results": {"notes": ["Without the coupling, neither edge is a threefold level that lies clear of the other bands, so no split-off energy is given."]}, "run_times": {"this_property": ["r²SCAN single point, 2 runs (16 atoms): 14 s (24 k-points) and 30 s (96 k-points) on 4 vCPUs (Intel Xeon).", "r²SCAN single point with band energies (16 atoms, 24 k-points, bands at 60 k-points): 11 s on 16 vCPUs (Intel Xeon).", "r²SCAN single point with band energies (16 atoms, 24 k-points, bands at 10 k-points): 17 s on 4 vCPUs (Intel Xeon).", "r²SCAN+SOC single point with band energies (16 atoms, 24 k-points, with a search for the band edges over many further k-points): 14 s on 16 vCPUs (AMD EPYC).", "Together these used 11 vCPU-minutes."]}}